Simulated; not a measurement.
{"subject": "Segregation of Cu to the coincidence interface of Ir(111) with O-terminated α-quartz SiO2(0001)", "series": ["Guests at the coincidence interface of Ir(111) with O-terminated α-quartz SiO2(0001), in which the guest changes", "Cu at the interfaces of Ir (fcc), in which the other material or the faces that meet changes"], "method": "Plane-wave PAW r²SCAN, at a cutoff of 570 eV, with no spin–orbit coupling, zero-point energy or entropy. The periodic cell has 146 sites and one guest for every 0.83 nm² of the interface, 9.8 Å from its images. Its size is fixed, and its second interface, whose atoms are held, is 12.7 Å away across the Ir. The learned potential PET-MAD proposed forms at the interface from 41 starts, and from more in a second search. r²SCAN relaxed 8 of those forms, mostly the likeliest to be lowest. The perfect crystal, in a cell of 108 sites, was searched likewise. The starts had the guest both on sites and in holes, and an atom that it replaces goes to the perfect crystal. A guest beside a vacancy wasn't tried, and a large one may lie lower there. Nor was it tried on the sites of the SiO2 or inside that, where it may lie lower. Relaxations ran to 0.015 eV/Å, looser than the program's default, on 6 k-points with a Gaussian smearing of 0.25 eV. Each energy is a single point on 31 k-points, at a smearing of 0.15 eV, with a search for lower electronic states, extrapolated to no smearing. In those the program solves a few k-points and interpolates to the rest, which isn't its default, and the search's trials take a coarser mesh. The other cells' meshes are about as dense. The other methods are such single points on r²SCAN's lowest structures, scaled to their own volume of Ir: PBEsol (510 eV, lengths × 0.9959) and RPBE (510 eV, lengths × 1.011). Neighbours are an element's atoms up to 1.25 times as far as its nearest. A segregation energy is a form's energy less that of the guest's lowest form in the perfect crystal, so a negative one means that the interface binds it. Whether the guest would dissolve or precipitate isn't tested.", "known_errors": "In our tests on 6 cases at interfaces, twice the area moved the lowest segregation energy by 0.04 eV on average (8% of the mean size, and at most 0.11 eV), and the change in the work of separation by 0.07 eV on average (8% of the mean size, and at most 0.18 eV). Harder searches on other potentials found a form over 0.05 eV lower, in the bulk or at the interface, in none of 20 random cases, and on the faces in 4 of 20. None of those tests had a compound wire or SiO2. ", "lab_check": "Too few measurements could be compared to pass or fail our segregation energies at interfaces. Against the only one, a loosely measured enthalpy at Al's interface with Al₂O₃, r²SCAN bound the guest too weakly, by 57% of the measured size.", "clean_interface": {"method": "r²SCAN", "surface_cells_of_wire_and_partner": [13, 4], "angle_between_their_shortest_lattice_vectors_deg": 13.9, "wire_strain_percent": 0, "partner_principal_strains_percent": [-0.4, -0.4], "wire_thickness_A": 12.7, "partner_thickness_A": 11.1, "wire_atoms_in_a_full_layer": 13, "wire_atoms_added_at_the_interface": 0, "wires_outer_layers": [{"atoms": 13, "spacing_from_the_partners_first_layer_A": 1.86}], "pairs_across_the_interface": {"Ir-O": {"shortest_A": 1.94, "within_2.48_A": {"pairs_per_nm2": 14.4, "mean_A": 2.1}}, "Ir-Si": {"shortest_A": 3.01, "within_3.02_A": {"pairs_per_nm2": 1.2, "mean_A": 3.01}}}, "work_of_parting_one_layer_within_the_wire_J_m2": 5.17, "bonds_that_the_partners_bare_face_formed_A": {"O-O": [1.6, 1.61, 1.61, 1.61]}, "partner": "Every layer of it has distorted, by 0.25 to 0.74 Å.", "found_by": "learned potentials' searches over translations and the number of the wire's atoms, with the lowest forms relaxed in r²SCAN. The orientation and termination were chosen, and the interface was kept sharp."}, "doubts": ["Some of these results are doubtful; see the notes after them."], "in_the_perfect_crystal": [{"form": "in place of Ir", "r²SCAN": {"site_without_the_guest": {"neighbours": "12 Ir at a mean 2.72 Å", "Voronoi_volume_A3": 14.2}, "guest_to_neighbours_A": {"Ir": [2.71, 2.71, 2.71, 2.71, 2.71, 2.72, 2.72, 2.72, 2.72, 2.72, 2.72, 2.72]}, "guest_Voronoi_volume_A3": 14.2, "largest_move_of_the_host_A": 0.02, "guest_Bader_charge_e": 0.39}}], "at_the_interface": [{"form": "interstitial, 1.2 Å from the plane, towards the SiO2", "such_places_per_nm2": 1.2, "r²SCAN": {"nearest_site_of_the_clean_cell_A": 1.32, "guest_to_neighbours_A": {"O": [1.87, 1.9, 2.08], "Ir": [2.47, 2.71]}, "guest_Voronoi_volume_A3": 11.5, "largest_move_of_the_host_A": 0.77, "guest_Bader_charge_e": 0.9, "segregation_energy_eV": -1.0}}, {"form": "in place of Ir, 1.0 Å from the plane (the roomiest site)", "such_places_per_nm2": 1.2, "r²SCAN": {"site_without_the_guest": {"neighbours": "9 Ir at a mean 2.69 Å, 5 O at a mean 3.34 Å and 2 Si at a mean 3.95 Å", "Voronoi_volume_A3": 16.3}, "guest_to_neighbours_A": {"Ir": [2.66, 2.67, 2.69, 2.7, 2.7, 2.71, 2.72, 2.77, 2.77], "O": [3.0, 3.31, 3.34, 3.37, 3.38], "Si": [3.47, 4.31]}, "guest_Voronoi_volume_A3": 16.4, "largest_move_of_the_host_A": 0.04, "guest_Bader_charge_e": 0.39, "segregation_energy_eV": -0.94}}, {"form": "in place of Ir, 1.0 Å from the plane", "such_places_per_nm2": 1.2, "r²SCAN": {"site_without_the_guest": {"neighbours": "9 Ir at a mean 2.69 Å, 5 O at a mean 3.34 Å and 1 Si at a mean 3.52 Å", "Voronoi_volume_A3": 16.2}, "guest_to_neighbours_A": {"Ir": [2.64, 2.68, 2.69, 2.69, 2.69, 2.7, 2.73, 2.74, 2.78], "O": [3.03, 3.29, 3.33, 3.34, 3.38], "Si": [3.45]}, "guest_Voronoi_volume_A3": 16.3, "largest_move_of_the_host_A": 0.05, "guest_Bader_charge_e": 0.39, "segregation_energy_eV": -0.85}}, {"form": "in place of Ir, 1.0 Å from the plane", "such_places_per_nm2": 1.2, "r²SCAN": {"site_without_the_guest": {"neighbours": "2 O at a mean 2.54 Å and 9 Ir at a mean 2.70 Å", "Voronoi_volume_A3": 14.3}, "guest_to_neighbours_A": {"O": [2.55, 2.66], "Ir": [2.66, 2.66, 2.67, 2.71, 2.73, 2.74, 2.74, 2.74, 2.77]}, "guest_Voronoi_volume_A3": 14.9, "largest_move_of_the_host_A": 0.3, "guest_Bader_charge_e": 0.5, "segregation_energy_eV": -0.79}}, {"form": "interstitial, 1.2 Å from the plane, towards the SiO2", "such_places_per_nm2": 1.2, "r²SCAN": {"nearest_site_of_the_clean_cell_A": 1.41, "guest_to_neighbours_A": {"O": [1.86, 1.9, 2.11], "Ir": [2.47, 2.74, 3.08]}, "guest_Voronoi_volume_A3": 11.9, "largest_move_of_the_host_A": 0.71, "guest_Bader_charge_e": 0.9, "segregation_energy_eV": -0.78}}, {"form": "in place of Ir, 1.0 Å from the plane", "such_places_per_nm2": 1.2, "r²SCAN": {"site_without_the_guest": {"neighbours": "2 O at a mean 2.61 Å and 9 Ir at a mean 2.70 Å", "Voronoi_volume_A3": 14.7}, "guest_to_neighbours_A": {"Ir": [2.64, 2.67, 2.67, 2.67, 2.7, 2.72, 2.72, 2.74, 2.76], "O": [2.8, 2.87, 3.33, 3.36]}, "guest_Voronoi_volume_A3": 15.7, "largest_move_of_the_host_A": 0.55, "guest_Bader_charge_e": 0.44, "segregation_energy_eV": -0.77}}], "lowest_form": {"segregation_energy_eV": {"r²SCAN": -1.0}, "agreement": "In r²SCAN the interface binds the guest."}, "cohesion": {"method": "The cell is parted between its two materials by 13 Å of vacuum, with a dipole correction, and relaxed. The change in the work of separation is the guest's energy on the faces less that in its lowest form at the interface (Rice and Wang's measure), so a positive one strengthens it and a negative one embrittles it. This is ideal brittle parting, with no plasticity, and it matters only as far as the guest gathers there. r²SCAN relaxed 4 of the potential's forms on the faces. The two materials stay joined at the cell's second interface.", "lab_check": "This sort missed its lab check, of the sign of a guest's effect on adhesion. With the guest in the lowest form that counted on either face, r²SCAN (in some cases r²SCAN+rVV10) had the right sign in 12 of 13 cases where it lowers a measured adhesion, and in 6 of 11 where it raises one (3 of 11 before we found values on oxides' faces unsound, and stopped counting them). With the guest kept on the wire's face those were 9 of 13 and 9 of 11. Most of the measurements are loose, and a bare face can be far more reactive than a real one.", "doubts": ["The bare oxygen-rich face is far more reactive than a real one, and the lowest way of pairing its oxygens wasn't searched for.", "Some of these results are doubtful; see the notes after them."], "with_the_guest_on_the_face_of_the_wire": {"form": "in place of Ir, 2.2 Å beneath the outermost plane of the face of Ir", "r²SCAN": {"site_without_the_guest": {"neighbours": "12 Ir at a mean 2.71 Å", "Voronoi_volume_A3": 14.0}, "guest_to_neighbours_A": {"Ir": [2.67, 2.67, 2.67, 2.68, 2.68, 2.68, 2.71, 2.71, 2.71, 2.71, 2.71, 2.72]}, "guest_Voronoi_volume_A3": 13.8, "largest_move_of_the_host_A": 0.05, "guest_Bader_charge_e": 0.43, "change_in_work_function_eV": -0.04}, "change_in_work_of_separation_eV_per_guest": {"r²SCAN": 0.6}, "at_this_coverage": {"r²SCAN": {"J_m2": 0.12, "percent_of_the_clean_work": 3.3}}}, "with_the_guest_on_the_face_of_the_other_material": "No value is given. That parting may be the easier one.", "notes_on_the_results": {"doubts": ["So its faces are metastable, and the value of a guest that disturbs them is unsure by up to about 3.6 eV."]}}, "structure": {"about": "The lowest form at the interface, relaxed in r²SCAN, in Å, from the guest outwards. The interface is normal to z.", "cell": [[9.515, 2.354, 0.0], [-6.797, 7.063, 0.0], [0.9, 0.048, 23.887]], "atoms": "Cu 0.00 0.00 0.00; O 1.45 1.17 0.07; O -1.44 -1.24 -0.03; O 0.72 -1.52 1.22; O -0.52 1.77 1.63; Ir -0.56 0.95 -2.21; Si -0.64 -2.41 0.83; Si 0.72 2.46 0.82; Ir 0.84 -1.38 -2.18; Ir 2.12 1.01 -2.07; Ir -1.88 -1.40 -2.08; Si 1.87 -1.25 2.36; O -3.12 0.97 -0.17; O 0.18 3.51 -0.26; O 1.54 0.07 3.23; Si -1.77 1.81 2.68; O -0.49 -3.73 -0.05; O -1.26 -2.72 2.29; O 3.27 -1.02 1.60; O -1.99 0.31 3.23; Ir -3.26 0.95 -2.12; Ir 0.77 3.35 -2.15; O 1.67 3.23 1.85; Ir -0.53 -3.75 -2.06; Ir 3.51 -1.40 -2.17; O -3.10 2.39 1.99; Ir -1.91 3.28 -2.21; Ir -0.55 -0.64 -4.34; O 2.34 -3.78 -0.09; O 4.37 0.85 -0.14; Si -4.02 1.96 0.73; Si 4.48 -0.57 0.62; O 1.82 -2.52 3.35; Ir 0.83 1.76 -4.31; Ir 2.17 -3.75 -2.07; Ir 2.19 -0.60 -4.29; Si -2.78 -2.99 2.74; Si 2.32 1.09 4.23; Ir -1.93 1.73 -4.30; O -1.48 2.77 3.93; O 4.70 -1.76 -0.51; O 3.34 1.99 3.35; Si -2.67 -0.54 4.44; Ir 0.81 -2.99 -4.26; Ir 4.82 0.98 -2.08; Ir -3.27 -0.63 -4.23; O -3.26 -1.91 3.84; Ir -1.91 -2.98 -4.23; O 1.22 1.96 5.04; O -5.29 1.13 1.30; Si 1.15 -3.63 4.31; Ir 3.53 1.73 -4.27; O -1.55 -0.90 5.53; Ir -0.55 4.11 -4.34; O 5.85 -0.52 1.43; O -0.05 -3.05 5.23; O 3.21 0.31 5.31; Ir 3.51 -2.98 -4.32; O -3.90 0.29 5.09; Ir -6.02 0.96 -2.16; Ir -4.62 1.74 -4.28; Ir 4.90 -0.60 -4.32; Ir 0.83 0.17 -6.53; Si -0.73 -2.05 6.31; Ir 6.19 -1.37 -2.14; Ir -1.88 0.16 -6.51; O 4.42 -1.96 4.87; Ir -0.52 -2.18 -6.51; Si -6.37 0.98 2.48; Si 0.81 2.91 6.29; Ir -0.52 2.52 -6.50; O -0.15 4.10 5.77; O -2.36 1.75 6.50; Ir 2.20 -2.18 -6.50; O 0.46 -1.33 7.09; Si 4.02 -0.88 6.00; Ir 2.20 2.52 -6.51; Si -3.90 1.60 6.04; Ir 3.56 0.17 -6.49; O -4.42 2.87 5.20; O -6.30 2.26 3.45; Ir -3.23 -2.19 -6.49; O 6.57 -2.12 3.33; Ir -3.25 2.52 -6.51; O 0.02 2.15 7.46; Si 5.71 -2.84 4.47; O 3.06 -1.54 7.11; Ir -4.60 0.17 -6.50; O 2.14 3.61 6.86; O -1.68 -2.84 7.35; Si -1.50 1.71 7.86; Si 1.76 -1.21 8.00; Ir 4.92 -2.19 -6.52; O 5.33 -0.31 6.73; Ir -7.34 1.75 -4.28; O -1.29 0.32 8.68; Ir -0.51 0.94 -8.73; Ir 0.86 -1.41 -8.73; O -4.82 1.46 7.34; O 1.77 0.20 8.78; Ir -1.86 -1.42 -8.74; Ir 2.22 0.94 -8.75; Ir -5.95 2.53 -6.51; Ir -3.21 0.95 -8.73; Ir 0.86 3.31 -8.73; Ir -0.50 -3.76 -8.71; Ir -1.86 3.29 -8.72; O -2.31 2.73 8.84; Ir 3.58 -1.41 -8.74; O 1.79 -2.36 9.18; O 3.29 2.31 8.88; O -3.47 -1.81 9.11; Ir -4.57 -1.41 -8.71; Si 6.33 -0.63 7.96; Si -6.27 1.31 8.02; Ir 7.64 -2.19 -6.49; Ir -4.58 3.30 -8.74; Ir -5.94 0.94 -8.73; Ir -0.96 0.23 10.67; O 6.05 -2.03 8.72; Ir 6.29 -1.42 -8.74; Ir 1.78 0.23 10.75; Ir -0.49 -0.61 -11.00; Ir 0.45 -2.16 10.80; Ir 0.87 1.72 -10.94; Ir 0.45 2.56 10.81; Ir -2.27 -2.15 10.79; Ir 2.25 -0.61 -10.99; Ir -1.85 1.74 -10.95; Ir -2.29 2.59 10.76; Ir 0.88 -2.98 -10.88; Ir -3.17 -0.61 -10.93; Ir -3.64 0.22 10.84; Ir 3.11 -2.17 10.79; O -6.51 2.56 9.05; Ir -1.84 -2.97 -10.97; Ir 3.17 2.49 10.83; Ir 3.61 1.72 -10.91; Ir -0.89 -4.54 10.76; Ir 4.58 0.17 10.79; Ir -0.47 4.10 -10.97; Ir 3.61 -2.96 -10.99; Ir 4.97 -0.63 -10.92; Ir -4.55 1.75 -10.98; Ir -5.05 2.49 10.82; Ir 5.92 -2.16 10.71; Ir -7.28 1.71 -10.91"}, "notes_on_the_results": {"doubts": ["A form that counts at the interface moves three or more of the host's atoms by over 0.6 Å in this narrow cell, so its energy may depend on the coverage. ", "In PBEsol and RPBE, at the interface, there's no value. Another form or spin state lies over 0.05 eV below r²SCAN's lowest there, in those methods."]}, "run_times": ["relaxations with the learned potential PET-MAD, which propose the guest's sites, 3 runs (108 to 146 atoms): 158 to 886 s each on 16 vCPUs (AMD EPYC, Intel Xeon).", "r²SCAN relaxation, 3 runs (108 to 109 atoms): 135 to 273 s each on 8 vCPUs (AMD EPYC).", "r²SCAN single point, with a search for lower electronic states, in the DFT code (108 atoms): 302 s on 16 vCPUs (AMD EPYC).", "r²SCAN single point, with a search for lower electronic states, in the DFT code, 9 runs (108 to 147 atoms): 42 to 75 s each on one H200.", "PBEsol stresses of the perfect crystal, for its lattice, in the DFT code (1 atoms): 5 s on 16 vCPUs (AMD EPYC).", "PBEsol single point, with a search for lower electronic states, in the DFT code (108 atoms): 249 s on 16 vCPUs (AMD EPYC).", "PBEsol single point, with a search for lower electronic states, in the DFT code, 4 runs (108 to 146 atoms): 22 to 30 s each on one H200.", "RPBE stresses of the perfect crystal, for its lattice, in the DFT code (1 atoms): 5 s on 16 vCPUs (AMD EPYC).", "RPBE single point, with a search for lower electronic states, in the DFT code (108 atoms): 221 s on 16 vCPUs (AMD EPYC).", "RPBE single point, with a search for lower electronic states, in the DFT code, 5 runs (108 to 147 atoms): 26 to 41 s each on one H100.", "r²SCAN relaxation, 7 runs (145 to 147 atoms): 18 to 35 s each on one H100.", "r²SCAN relaxation, 12 runs (145 to 147 atoms): 303 to 1,039 s each on 16 vCPUs (AMD EPYC, Intel Xeon).", "r²SCAN single point, with a search for lower electronic states, in the DFT code, 3 runs (146 to 147 atoms): 62 to 99 s each on one H100.", "PBEsol single point, with a search for lower electronic states, in the DFT code, 2 runs (147 atoms): 31 to 35 s each on one H100.", "r²SCAN relaxation, 3 runs (146 to 147 atoms): 18 to 22 s each on one H200.", "RPBE single point, with a search for lower electronic states, in the DFT code (146 atoms): 31 s on one H200."]}